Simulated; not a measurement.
{"formula": "C10H8ClMnN3O2", "space_group": "P-1", "property": "magnetic ground state among collinear orders", "method": {"name": "r²SCAN+rVV10", "program": "dft", "known_error": "On insulators without a U in our tests, it told rightly whether a magnet has a net moment or is an antiferromagnet in 124 of 135, missed measured ordered moments by 0.4 μB on average, and gave an order to 9 of 22 that really have none. Its competing phases and elements may have used any of our builds. Put on one zero, their energies agreed within 0.13 meV per atom in nine of ten, but about one magnetic run in fifty ended in another state."}, "notes": ["The moments are spins alone, and a site's is that within a sphere whose radius is about 0.4 of its atom's shortest bond.", "Without a U, the gap in r²SCAN+rVV10 of a compound with moments on an open d shell can be several times too narrow."], "caution": "Some of these results are doubtful; see the notes after them.", "structure": {"cell": {"a": 7.579, "b": 7.927, "c": 9.268, "alpha": 94.69, "beta": 105.12, "gamma": 99.72}, "sites": [["Mn", "2i", 0.1581, 0.0833, 0.176], ["C", "2i", 0.1128, 0.7172, 0.9602], ["C", "2i", 0.1365, 0.2859, 0.4849], ["C", "2i", 0.1641, 0.3209, 0.6391], ["C", "2i", 0.2331, 0.2029, 0.7308], ["C", "2i", 0.2439, 0.0304, 0.5103], ["C", "2i", 0.2739, 0.0556, 0.6659], ["C", "2i", 0.2763, 0.6752, 0.0771], ["C", "2i", 0.28, 0.8794, 0.4317], ["C", "2i", 0.334, 0.7277, 0.479], ["C", "2i", 0.3349, 0.6308, 0.3484], ["O", "2i", 0.0312, 0.612, 0.8479], ["O", "2i", 0.0749, 0.8691, 0.9807], ["N", "2i", 0.1753, 0.1445, 0.4206], ["N", "2i", 0.2514, 0.8742, 0.2823], ["N", "2i", 0.2832, 0.7221, 0.2333], ["H", "2i", 0.08, 0.3714, 0.4075], ["H", "2i", 0.1298, 0.4361, 0.6872], ["H", "2i", 0.2554, 0.2257, 0.8519], ["H", "2i", 0.275, 0.5375, 0.0615], ["H", "2i", 0.329, 0.9609, 0.7338], ["H", "2i", 0.3685, 0.6941, 0.592], ["H", "2i", 0.3666, 0.505, 0.3266], ["H", "2i", 0.4027, 0.744, 0.055], ["Cl", "2i", 0.42, 0.2585, 0.1398]], "relaxed_in": "r²SCAN+rVV10", "starting_structure": "a measured one from the Crystallography Open Database"}, "values": {"magnetic_order": "antiferromagnetic", "kind_of_order_is_decided_in_this_method": true, "net_moment_μB_per_formula_unit": 0.0, "site_moments_μB": {"Mn": [4.06, -4.06], "Cl": [0.05, -0.05]}, "list_of_orders": [{"order": "spins opposed in all of the Mn–Mn pairs at 3.49 Å, all at 7.03 Å, all at 7.20 Å and all at 7.94 Å", "energy_meV_per_magnetic_atom": -3.3}, {"order": "the ground state's order (spins opposed in all of the Mn–Mn pairs at 3.49 Å, all at 7.03 Å, all at 7.20 Å and none at 7.94 Å)", "energy_meV_per_magnetic_atom": -3.3}, {"order": "spins opposed in all of the Mn–Mn pairs at 3.49 Å, none at 7.03 Å, half at 7.20 Å and all at 7.94 Å", "energy_meV_per_magnetic_atom": -3.3}, {"order": "spins opposed in all of the Mn–Mn pairs at 3.49 Å, none at 7.03 Å, half at 7.20 Å and none at 7.94 Å", "energy_meV_per_magnetic_atom": -3.3}, {"order": "parallel spins", "energy_meV_per_magnetic_atom": 0}]}, "ground_state": {"method": "r²SCAN+rVV10", "program": "dft", "energy_above_hull_meV_per_atom": 225}, "notes_on_the_results": {"notes": ["By their coarse meshes of k-points, the list's energies can be several meV off.", "Some of its opposed spins lie within one molecule or ion, so they may only be paired there, with no long-range order.", "Its volume ends 6% smaller than in the measured structure from which it began. The calculation leaves out thermal and zero-point expansion.", "Spins are opposed in all of the Mn–Mn pairs at 3.50 Å. The spins form alternating (001) layers, 3.1 to 5.7 Å apart.", "This is the lowest state found from 16 collinear starts. The list's distances and energies, per Mn, are from rougher runs with fewer k-points, on the structure relaxed from parallel spins. With the two compared states relaxed and with the full k-points, this state lies 3.6 meV per Mn below parallel spins. The list leaves out further states, from −2.6 up."]}}